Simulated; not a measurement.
{"formula": "NiPd3", "space_group": "Pm-3m", "property": "plasma frequency and Fermi velocity", "method": {"name": "r²SCAN", "program": "The DFT code and BoltzTraP2 26.3.1", "known_error": "In our tests on 28 metals, its plasma frequencies missed the measured ones by 13% in the median and were mostly too high, most of all in the magnets Fe and FeSn, at 1.7 and 2.6 times the measured."}, "notes": ["BoltzTraP2 interpolated the bands from 330 irreducible k-points. The sums over the Fermi surface are at 300 K, without spin–orbit coupling. The plasma frequency is Drude's, unscreened. All electrons are taken to have one mean free path λ, which isn't calculated. Correlations that make electrons heavier are left out.", "These are the figures of the magnetic order that is given, and can change much with that order.", "The remaining notes are on the crystal's structure and ground state.", "r²SCAN can give a metal moments that are too large, or that the real one lacks, and can choose the wrong order."], "structure": {"cell": {"a": 3.826}, "sites": [["Ni", "1a", 0, 0, 0], ["Pd", "3c", 0, 0.5, 0.5]], "relaxed_in": "r²SCAN", "starting_structure": "a calculated one from the Alexandria database"}, "values": {"plasma_frequency_eV": 6.34, "rms_fermi_velocity_1e5_m_per_s": 3.99, "resistivity_times_mean_free_path_1e-16_ohm_m2": 6.65, "spin_polarisation_of_current_percent": 19}, "ground_state": {"method": "r²SCAN", "program": "dft", "energy_above_hull_meV_per_atom": 51, "magnetic_order": "ferromagnetic"}, "notes_on_the_results": {"notes": ["The mean plasma frequency is 4.90 eV for the majority spin and 4.02 eV for the minority spin, which add in squares. In these sums the two spins have 0.19 and 1.17 states per eV and atom, with root-mean-square velocities of 8.31 and 2.73 × 10⁵ m/s. With one relaxation time, the current's spin polarisation is 19%, in favour of the majority spin.", "The remaining notes are on the crystal's structure and ground state.", "The crystal lies 51 meV per atom above another structure of this formula, one built by analogy with a form of NiPdPt₂, in space group P4/mmm."]}, "run_times": {"this_property": ["r²SCAN single point with band energies, 5 runs (4 atoms, 3,456 k-points, spin-polarised): from 17 s (bands at 60 k-points) to 29 s (bands at 320 k-points) on 4 vCPUs, summing to 1.8 min.", "BoltzTraP2, band interpolation and Boltzmann transport, 3 runs (4 atoms, 15 bands): from 31 s (60 irreducible k-points) to 33 s (140 irreducible k-points) on 4 vCPUs (Intel Xeon), summing to 96 s.", "Together these used 14 vCPU-minutes."]}}